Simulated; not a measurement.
{"formula": "NpAsTe", "space_group": "P2_1/m", "property": "plasma frequency and Fermi velocity", "method": {"name": "r²SCAN+rVV10", "program": "The DFT code and BoltzTraP2 26.3.1", "known_error": "In our tests on 28 metals, its plasma frequencies missed the measured ones by 13% in the median and were mostly too high, most of all in the magnets Fe and FeSn, at 1.7 and 2.6 times the measured."}, "notes": ["BoltzTraP2 interpolated the bands from 952 irreducible k-points. The sums over the Fermi surface are at 300 K, without spin–orbit coupling. The plasma frequency is Drude's, unscreened. All electrons are taken to have one mean free path λ, which isn't calculated. Correlations that make electrons heavier are left out.", "In reality an actinide's 5f bands are much changed by spin–orbit coupling and by correlation, which are left out, so these figures are only a rough guide wherever those bands reach the Fermi level.", "These are the figures of the magnetic order that is given, and can change much with that order.", "The remaining notes are on the crystal's structure and ground state.", "A partly filled 5f shell has several states in r²SCAN, and a calculation can end in one that is up to 0.1 eV per atom above the lowest, with another gap and another ranking of the magnetic orders. In our tests, r²SCAN's volumes for metals with moments on uranium, plutonium or americium ran from 6% too small to 15% too large. An order of the 5f electrons can distort a crystal far more here than it really does: in our tests it strained a cubic one by 3.5%.", "The ground state's moments on neptunium are the spins alone, without the orbital moments that spin–orbit coupling brings. The real moments on neptunium, and their order, may be quite different, and in many such metals they vanish.", "DFT can miss strong correlation in the 5f bands of neptunium, so the real states at the Fermi level may be quite different.", "r²SCAN+rVV10 can give a metal moments that are too large, or that the real one lacks, and can choose the wrong order."], "values": {"plasma_frequency_eV": 2.08, "rms_fermi_velocity_1e5_m_per_s": 3.99, "resistivity_times_mean_free_path_1e-16_ohm_m2": 51.9, "lowest_plasma_frequency_eV": 0.96, "highest_plasma_frequency_eV": 2.71, "resistivity_times_mean_free_path_along_best_axis_1e-16_ohm_m2": 36.3, "resistivity_times_mean_free_path_along_worst_axis_1e-16_ohm_m2": 160}, "structure": {"cell": {"a": 4.162, "b": 4.134, "c": 9.082, "beta": 91.31}, "sites": [["Np", "2e", 0.239, 0.25, 0.2531], ["As", "2e", 0.7152, 0.25, 0.9994], ["Te", "2e", 0.2537, 0.25, 0.626]], "relaxed_in": "r²SCAN+rVV10", "starting_structure": "a calculated one from the Materials Project"}, "ground_state": {"method": "r²SCAN+rVV10", "program": "dft", "energy_above_hull_meV_per_atom": 0, "magnetic_order": "antiferromagnetic"}, "notes_on_the_results": {"notes": ["The plasma frequency is 2.71 eV along b, 2.17 at 2° from the normal to the bc plane and 0.96 at 2° from c, with a root mean square of 2.08. On their own k-mesh, these sums have 0.27 states per eV and atom at the Fermi level.", "The resistivity times λ is 36.3 × 10⁻¹⁶ Ω m² along b, 41.7 at 2° from the normal to the bc plane and 160 at 2° from c, with a harmonic mean of 51.9.", "The remaining notes are on the crystal's structure and ground state.", "The crystal's relaxation began in space group P4/nmm with 6 atoms in the primitive cell, and didn't keep that symmetry."]}, "run_times": {"this_property": ["r²SCAN+rVV10 single point with band energies, 5 runs (6 atoms, 576 k-points, spin-polarised): from 4.5 min (bands at 140 k-points) to 7.5 min (bands at 366 k-points) on 16 vCPUs (AMD EPYC), summing to 31 min.", "BoltzTraP2, band interpolation and Boltzmann transport, 3 runs (6 atoms, 10 bands): from 6 s (140 irreducible k-points) to 9 s (952 irreducible k-points) on 4 vCPUs (Intel Xeon), summing to 21 s.", "Together these used 8.2 vCPU-hours."]}}